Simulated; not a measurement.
{"formula": "C4H6CuO6", "space_group": "P2_1/c", "property": "relaxed structure and formation energy", "method": {"name": "r²SCAN+rVV10", "program": "dft", "known_error": "On molecular and organic crystals with hydrogen in our tests, none with a Hubbard U, it put 14 formation energies 0.1 eV per atom below their measured enthalpies, and made volumes 5% too small, on average. Its competing phases and elements may have used any of our builds. Put on one zero, their energies agreed within 0.13 meV per atom in nine of ten, but about one magnetic run in fifty ended in another state."}, "notes": ["The hull is built from a list of measured and predicted phases of these elements, in the same method. Most of those were relaxed by a learned potential and then loosely by DFT, which in a few left the potential's cell as it was.", "In our tests the cohesive energies of 22 transition metals missed by 0.4 eV per atom on average, and a compound carries its elements' errors in proportion.", "The formation energy leaves out zero-point energy, which matters with so much hydrogen.", "An organic compound can lie far above the hull and still keep, since its bonds change only over high barriers.", "The groups are judged by their atoms' distances, and leave out bonds to metals.", "A label such as H1 counts that element's sites, in the structure's order.", "The formation energy is relative to fcc Cu, H₂ molecules, graphite and O₂ molecules.", "Our list of phases has no other structure of this formula, so none was compared.", "r²SCAN binds monovalent Cu in oxides too weakly against divalent Cu and the metal, by about 0.1 eV for each Cu atom in our test against measurement. So it makes Cu₂O unstable against CuO and Cu, though the real one is stable.", "Without a U, the gap in r²SCAN+rVV10 of a compound with moments on an open d shell can be several times too narrow.", "r²SCAN+rVV10 can choose the wrong magnetic order, or give one to a crystal that really has none."], "caution": "Some of these results are doubtful; see the notes after them.", "structure": {"cell": {"a": 4.889, "b": 8.949, "c": 7.256, "beta": 107.62}, "sites": [["Cu", "2a", 0, 0, 0], ["H", "4e", 0.2565, 0.1395, 0.6138], ["H", "4e", 0.3875, 0.1697, 0.4147], ["H", "4e", 0.5286, 0.125, 0.1409], ["C", "4e", 0.059, 0.7164, 0.1401], ["C", "4e", 0.2457, 0.2144, 0.4923], ["O", "4e", 0.1613, 0.5999, 0.2309], ["O", "4e", 0.2021, 0.6633, 0.6531], ["O", "4e", 0.3226, 0.1368, 0.0543]], "relaxed_in": "r²SCAN+rVV10", "before_relaxation": {"source": "a measured one from the Crystallography Open Database", "space_group": "P2_1/c", "cell": {"a": 5.109, "b": 8.677, "c": 7.948, "beta": 111.13}, "sites": [["Cu", "2a", 0, 0, 0], ["H", "4e", 0.263, 0.131, 0.552], ["H", "4e", 0.345, 0.184, 0.405], ["H", "4e", 0.46, 0.135, 0.109], ["C", "4e", 0.0675, 0.7185, 0.1596], ["C", "4e", 0.2348, 0.2102, 0.4684], ["O", "4e", 0.1688, 0.6053, 0.2578], ["O", "4e", 0.2057, 0.6607, 0.6586], ["O", "4e", 0.3037, 0.1474, 0.0623]]}}, "values": {"formation_energy_eV_per_atom": -0.776, "energy_above_hull_meV_per_atom": 156, "cohesive_energy_eV_per_atom": 4.66, "band_gap_eV": 1.88, "gap_is_direct": false, "least_direct_gap_eV": 1.9, "density_g_per_cm3": 2.34, "volume_Å3_per_atom": 8.9, "magnetic_order": "ferromagnetic", "kind_of_order_is_decided_in_this_method": false, "net_moment_μB_per_formula_unit": 1.0, "covalent_groups_of_non_metals_per_formula_unit": {"C2H3O3": 2}, "dimensions_of_bonding": 2, "is_polar": false, "nearest_neighbours_Å": {"H–O": 1.02, "H–C": 1.09, "C–O": 1.25, "Cu–O": 1.92}, "neighbours": {"Cu": "6 O (2 at 1.92, 2 at 1.94 and 2 at 2.48 Å) [CuO₆ octahedron, uneven bonds, angles 83 to 97°]", "H1 and H2": "1 C at 1.09 to 1.10 Å", "H3": "1 O at 1.02 Å, facing 1 O at 1.54 Å (O–H···O 177°)", "C1": "2 O at 1.25 and 1.27 Å (123° apart) and 1 C at 1.51 Å", "C2": "2 H at 1.09 and 1.10 Å (108° apart), 1 O at 1.42 Å and 1 C at 1.51 Å (O–C–C 108°)", "O1": "1 C at 1.25 Å and 1 Cu at 2.48 Å (C–O–Cu 123°)", "O2": "1 C at 1.27 Å and 1 Cu at 1.92 Å (C–O–Cu 115°)", "O3": "1 H at 1.02 Å, 1 C at 1.42 Å and 1 Cu at 1.94 Å (C–O–Cu 114°)"}, "shortest_distances_of_other_pairs_Å": {"Cu–C": 2.72}, "lowest_mixture_of_other_formulas": [{"formula": "H2O", "space_group": "R-3", "share_of_atoms": 0.529, "formation_energy_eV_per_atom": -1.067, "structure_is_from": "the Materials Project"}, {"formula": "CO2", "space_group": "Pa-3", "share_of_atoms": 0.265, "formation_energy_eV_per_atom": -1.384, "structure_is_from": "the Materials Project"}, {"formula": "C", "share_of_atoms": 0.147}, {"formula": "Cu", "share_of_atoms": 0.059}], "energy_above_that_mixture_meV_per_atom": 156}, "measured": ["The calculation began from the structure of COD 8102737 (Zeitschrift für Kristallographie - New Crystal Structures 225, 481, 2010).", "Measured: volume 9.67 Å³/atom (290 K, diffraction).", "Measured: volume 9.67 Å³/atom (293 K, diffraction).", "Measured: volume 9.58 Å³/atom (150 K, diffraction)."], "notes_on_the_results": {"notes": ["DFT reaches this structure both by itself and after a learned potential has taken the relaxation's first steps. No distortion of lower symmetry was looked for, except any that an order of spins or orbitals brings, so the crystal may be unstable against one.", "The lowest orders that were compared lie within 1 meV per magnetic atom of each other, so in this method the crystal would order only below about 10 K, if at all, unless other pairs of spins couple more strongly.", "Its volume ends 8% smaller and its cell's c ends 9% shorter than in the measured structure from which it began. The calculation leaves out thermal and zero-point expansion.", "The strongest bonds, judged by their lengths, form layers, and the shortest contact between those is H–O at 1.54 Å. Between atoms other than H it is O–O at 2.55 Å.", "The magnetic order is undecided, since the lowest states are too close to rank with confidence.", "The gap depends on the order: in r²SCAN+rVV10 and on the same k-points, another state, with opposed spins and no net moment, has a gap that is 0.06 eV wider.", "The band gap is indirect, from the zone-boundary point k = (0.5, 0, 0) to Γ. Both edges of the gap belong to the minority spin. The least direct gap within one spin lies at Γ. Here k is in the reciprocal axes of the conventional cell."]}, "run_times": {"relaxation_and_ground_state": ["The learned potential PET-MAD, first guess at the structure, which DFT may not use (34 atoms): 23 s on 4 vCPUs (Intel Xeon).", "r²SCAN+rVV10 single point, 18 runs (spin-polarised): from 5 s (34 atoms, 60 k-points, light settings) to 36 s (68 atoms, 36 k-points, light settings) on 16 vCPUs, summing to 4.4 min.", "r²SCAN+rVV10 single point (34 atoms, 24 k-points, light settings): 12 s on 4 vCPUs (Intel Xeon).", "r²SCAN+rVV10 relaxation, 10 runs (spin-polarised): from 22 s (34 atoms, 36 k-points, 2 steps) to 1.7 min (68 atoms, 16 k-points, 20 steps) on 16 vCPUs, summing to 8.8 min.", "r²SCAN+rVV10 single point with band energies, 2 runs (34 atoms, 144 k-points, spin-polarised): 24 s (bands at 20 k-points) and 44 s (bands at 93 k-points) on 16 vCPUs (Intel Xeon).", "Together these used 3.8 vCPU-hours."]}}